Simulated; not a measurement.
{"material": "amorphous Si₆₃Ca₁₄Zn₁₂Zr₁₁ oxide", "nominal_atomic_percent": {"Ca": 5.11, "O": 63.5, "Si": 22.99, "Zn": 4.38, "Zr": 4.01}, "how_its_cells_were_made": "The learned potential PET-MAD-S 1.6 cooled 6 melts of about 100 atoms (starting temperature 3500 to 4200 K) at 78 to 92 K/ps, with its pressure corrected to DFT's, to 45% of their starting temperature, and then to 300 K in a few ps. VASP, in r²SCAN+rVV10 without spin, then relaxed each glass's atoms and volume at 0 K. Springs kept the hot anions from pairing. So fast a quench leaves more disorder than a real glass has, and the composition may really crystallise or unmix.", "cell": "Number 4 of 6. One cell's values scatter about the glass's.", "atoms_in_the_cell": {"Ca": 5, "O": 64, "Si": 23, "Zn": 5, "Zr": 4}, "structure": {"method": "A learned potential's quench, last relaxed in r²SCAN+rVV10 by our DFT code.", "cubic_cell_side_angstrom": 11.227, "positions_angstrom": {"Ca": [[5.91, 3.02, 10.89], [8.37, 1.1, 8.76], [8.84, 6.08, 9.35], [5.58, 0.71, 5.05], [9.18, 8.91, 0.38]], "O": [[3.02, 3.32, 2.27], [7.52, 1.79, 3.9], [1.76, 3.24, 9.23], [7.11, 7.46, 9.66], [10.09, 1.68, 4.9], [3.56, 10.7, 5.56], [7.33, 6.71, 5.59], [6.2, 1.08, 9.57], [5.44, 0.95, 2.78], [10.85, 8.76, 7.01], [7.94, 10.44, 10.02], [10.86, 8.98, 2.19], [4.77, 8.25, 5.82], [10.92, 0.69, 2.47], [2.94, 0.74, 2.63], [0.45, 6.62, 5.7], [3.53, 5.79, 1.65], [8.29, 4.7, 3.1], [10.27, 4.46, 5.29], [3.48, 3.99, 11.03], [9.46, 6.92, 1.6], [1.48, 0.46, 7.06], [10.37, 10.88, 8.3], [10.66, 10.61, 0.03], [5.31, 9.36, 9.89], [6.2, 5.53, 1.39], [9.66, 8.34, 9.31], [7.46, 4.05, 5.89], [4.68, 10.05, 1.66], [10.32, 3.15, 2.87], [7.03, 9.33, 1.23], [4.47, 2.79, 8.96], [4.91, 7.22, 8.34], [1.31, 2.17, 4.02], [3.9, 2.47, 4.57], [7.9, 9.09, 6.78], [9.59, 1.96, 10.61], [5.11, 5.31, 6.41], [2.31, 8.27, 4.84], [0.86, 9.3, 9.49], [2.02, 10.41, 0.54], [2.56, 5.53, 4.38], [0.08, 6.39, 3.12], [10.41, 4.22, 9.43], [1.09, 4.67, 1.04], [6.46, 3.17, 1.94], [9.26, 4.58, 0.37], [10.92, 2.15, 8.01], [9.44, 8.01, 4.15], [9.68, 6.14, 7.22], [5.87, 4.96, 4.0], [2.77, 9.34, 7.32], [4.83, 7.02, 11.0], [5.25, 7.68, 2.41], [2.81, 6.63, 6.74], [3.54, 5.1, 8.6], [0.67, 4.58, 7.35], [1.18, 0.62, 9.66], [6.29, 9.71, 3.85], [4.71, 1.01, 0.36], [3.94, 0.44, 8.08], [7.62, 0.92, 1.21], [6.15, 1.49, 7.06], [7.82, 3.65, 9.65]], "Si": [[6.77, 4.65, 2.62], [9.23, 3.5, 10.41], [2.91, 10.94, 7.1], [10.31, 7.64, 2.83], [6.88, 1.65, 2.44], [2.03, 6.71, 5.29], [0.93, 10.53, 10.61], [4.12, 6.13, 7.48], [2.8, 2.19, 3.42], [10.88, 5.4, 6.4], [11.02, 1.84, 3.6], [0.34, 3.56, 8.53], [5.9, 9.17, 2.4], [4.26, 0.39, 1.77], [10.78, 9.23, 8.53], [5.52, 7.76, 9.74], [4.91, 6.56, 1.31], [0.41, 0.71, 8.25], [2.67, 4.48, 1.19], [6.54, 5.32, 5.55], [3.4, 8.99, 5.82], [3.26, 3.78, 9.42], [5.21, 1.43, 8.32]], "Zn": [[3.97, 4.39, 4.65], [0.83, 10.39, 2.02], [9.7, 0.84, 0.92], [6.54, 8.54, 5.38], [7.83, 9.05, 8.69]], "Zr": [[6.22, 10.71, 11.0], [8.86, 3.27, 4.63], [9.32, 7.86, 6.08], [10.49, 5.01, 1.95]]}}, "density": {"method": "The volume that VASP's r²SCAN+rVV10 gave after the learned potential's quench.", "known_error": "It was 4% from the measured density (root mean square) in 45 oxide glasses and dense films.", "g_per_cm3": 3.01}, "thermal_conductivity": {"method": "Calculated by the harmonic theory of Allen and Feldman, in r²SCAN+rVV10 without spin, by our plane-wave PAW DFT code. That relaxed the cell's atoms again at its volume, to 0.003 eV/Å, and found its force constants by perturbation theory, at 500 eV and Γ. They were interpolated to 4×4×4 wavevectors, with the long-ranged forces of the Born charges. A mode's diffusivity sums its couplings to the others by the heat flux, and we gave that sum's delta function a Gaussian's standard deviation of 1.3 meV, which is four spacings of the lower half of the modes. The modes have Bose–Einstein statistics, and the structure is frozen at every temperature. Anharmonicity, the long free paths of sound waves, any electrons' heat and a film's interfaces are left out.", "known_error": "It usually reads low, and it failed its check on films. For about 55 bulk oxide glasses at room temperature, it gave a median 0.8 of the measured value, and 0.65 to 1.1 for eight in ten. About a quarter of those were measured as diffusivities, which we multiplied by our own heat capacities. For 19 oxide and nitride films the median was 0.8 too, but that range was 0.5 to 1.6, and it predicted the changes between one laboratory's films no better than assuming none. In–Zn and In–Ga–Zn oxides read 0.45 to 0.75, and no oxide of Hf or Zr could be checked. Other temperatures are nearly unchecked, and the cold values can be much lower still, as Si₃N₄'s was at 100 K.", "at_300_k_w_per_m_k": 0.69, "along_x_y_and_z_at_300_k_w_per_m_k": [0.625, 0.78, 0.666], "by_temperature_w_per_m_k": {"100 K": 0.38, "150 K": 0.504, "200 K": 0.587, "250 K": 0.646, "300 K": 0.69, "400 K": 0.751, "500 K": 0.79, "600 K": 0.815}}, "dielectric_response": {"method": "Perturbation theory in r²SCAN+rVV10 by our DFT code, on a shifted 2×2×2 mesh, with the ions' part from the harmonic modes at Γ. One soft mode can dominate that part in a cell.", "known_error": "These weren't themselves checked against measurements. In 356 oxide cells both constants were a median 2% above those of a method in VASP, whose static constant erred by about 25% against measured oxides. That one was 1.6 to 1.8 times too high for five of nine films with much La or Zr, and only 0.4 to 0.6 of the four highest measured constants, those of Nb₂O₅, SrTa₂O₆, LaLuO₃ and a bismuth borate.", "electronic_dielectric_constant": 2.63, "static_dielectric_constant": 8.0, "mean_born_charges_e": {"Ca": 2.37, "O": -1.77, "Si": 3.22, "Zn": 1.97, "Zr": 4.32}}, "run_times": ["r²SCAN+rVV10 relaxation, perturbation theory with a field and Allen–Feldman sums in our DFT code (101 atoms): 481 s on 16 vCPUs (AMD EPYC)."]}